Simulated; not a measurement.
{"formula": "Mn(CO3)2", "space_group": "R-3", "property": "magnetic ordering temperature, exchange couplings and magnons", "method": {"name": "r²SCAN+U+rVV10 (U = 1.7 eV on Mn) fit to collinear orders' energies, with a classical Monte Carlo", "program": "The DFT code and UppASD 6.0.2", "known_error": "On oxides and fluorides with a U it was mostly too low, and came within a quarter of the measured ordering temperature for 7 of 9 in our first test but only 1 of 11 in a second, where it gave 0.1 to 2 times the measured one, and it was far too high for a ferromagnetic iodide."}, "notes": ["These values belong to the calculated collinear order, which may well not be the real one, and another order would have others.", "The couplings are from the energies of collinear orders, with the relaxed crystal held. 20 runs were made, in cells of up to 36 atoms. The k-meshes have 24 to 60 points.", "The model leaves out anisotropy, which can hold a collinear order against a small gain.", "The Curie–Weiss temperature is much rougher than an ordering temperature, and can have the wrong sign where couplings compete.", "A coupling's neighbours are the number of such pairs that an atom of its first site has, on average.", "With the same couplings, quantum spins S would have mean-field and Curie–Weiss temperatures (S + 1)/S times as large as these classical ones.", "With a U the couplings and magnons may still be too strong. Classical spins order too low, which can hide that in the temperature.", "The remaining notes are on the crystal's structure and ground state.", "In our tests on oxides, the gap in r²SCAN with a U missed measured ones by 0.5 eV on average, and was about as often too wide as too narrow.", "r²SCAN+U+rVV10 can choose the wrong magnetic order, or give one to a crystal that really has none."], "caution": "Some of these results are doubtful; see the notes after them.", "values": {"curie_temperature_K": null, "mean_field_temperature_K": 95, "curie_weiss_temperature_K": 95, "model_keeps_the_order": false, "magnon_bandwidth_meV": null, "mean_spins_with_what_they_induce_μB": {"Mn": 3.0}, "chief_couplings": [{"pair": "Mn–Mn", "distance_Å": 4.55, "neighbours": 6, "J_meV": 4.09}, {"pair": "Mn–Mn", "distance_Å": 5.67, "neighbours": 6, "J_meV": -0.01}, {"pair": "Mn–Mn", "distance_Å": 7.26, "neighbours": 6, "J_meV": 0.01}, {"pair": "Mn–Mn", "distance_Å": 7.87, "neighbours": 6, "J_meV": 0.04}, {"pair": "Mn–Mn", "distance_Å": 8.57, "neighbours": 6, "J_meV": 0.0}, {"pair": "Mn–Mn", "distance_Å": 9.09, "neighbours": 6, "J_meV": -0.06}]}, "structure": {"cell": {"a": 4.545, "c": 15.064}, "sites": [["Mn", "3a", 0, 0, 0], ["C", "6c", 0, 0, 0.262], ["O", "18f", 0.0298, 0.2955, 0.7394]], "relaxed_in": "r²SCAN+U+rVV10 (U = 1.7 eV on Mn)", "starting_structure": "a calculated one from the Alexandria database"}, "ground_state": {"method": "r²SCAN+U+rVV10", "program": "dft", "energy_above_hull_meV_per_atom": 59, "magnetic_order": "ferromagnetic", "kind_of_order_is_decided_in_this_method": false}, "notes_on_the_results": {"notes": ["They are fitted to E = −Σ J e·e over pairs of unit vectors, so a positive J favours parallel spins. There are 7 couplings, out to 9.1 Å, which take in those of longer bonds. Of the couplings, 1 is too small to tell from none, and taken as none. The fit misses the energies by 0.00 meV per spin, where those energies span 17 meV per spin.", "All of one atom's couplings add up to: Mn +24.4 meV.", "Cooled in UppASD, the model ends in another collinear order, 0.02 meV per spin below this order. That gain is 0.1% of the cooled state's energy. In that state the Mn–Mn pairs at 5.67 Å that are parallel in this order have a mean cosine of −1.00, and the Mn–Mn pairs at 7.26 Å that are parallel in this order have a mean cosine of −1.00.", "In a classical Monte Carlo (UppASD) the cooled state orders at 45 K, against 95 K in mean field. Since that state isn't the collinear order that was calculated, only the mean-field figure, which is nearly the same for both, is given as a value. In one direction its order has next to no stiffness, since its layers or chains are hardly coupled or since couplings cancel, and a lone layer or chain of such spins never quite orders. So the Monte Carlo's figure is only an estimate: the temperature at which the order spreads across the finite sample that was simulated, or across one of its layers. Whether and where the real crystal orders would depend on its anisotropy and on quantum fluctuations, which are left out.", "The remaining notes are on the crystal's structure and ground state.", "Learned potentials relaxed some other structures of this formula and put them higher, and DFT didn't calculate them, so one may still be lower.", "The magnetic order is undecided, since the lowest states are too close to rank with confidence."]}, "run_times": {"this_property": ["r²SCAN+U+rVV10 single point, 2 runs (18 atoms, 50 k-points, spin-polarised): 13 to 18 s each on 4 vCPUs (Intel Xeon).", "r²SCAN+U+rVV10 single point, 18 runs (spin-polarised): from 5 s (18 atoms, 60 k-points) to 20 s (36 atoms, 24 k-points) on 16 vCPUs, summing to 3.5 min.", "UppASD, classical Heisenberg Monte Carlo temperature scan with the model's ground state (1 spin and 18 couplings per cell, supercells of some thousands of spins): 50 s on 16 vCPUs (AMD EPYC).", "Together these used 71 vCPU-minutes."]}}